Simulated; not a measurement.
{"formula": "(H3O)4(SO4)2·9H2O", "space_group": "Cm", "property": "band gap", "method": {"name": "HSE06, without phonons or spin–orbit coupling, but for the values that name the coupling", "program": "dft", "known_error": "In our tests on crystals of molecules or rare-gas atoms, HSE06's gap was 2 to 4.6 eV narrower than our G₀W₀'s and 3.8 narrower than one measured band gap, though 0.3 above one edge of absorption."}, "notes": ["Coordinates of k are in the reciprocal axes of the conventional cell."], "caution": "The crystal's structure or ground state is in some doubt; see the notes after the results.", "values": {"band_gap_eV": 7.24, "gap_type": "direct", "valence_top_at": "Γ", "conduction_bottom_at": "Γ", "least_direct_gap_eV": 7.24, "band_gap_with_spin_orbit_eV": 7.24}, "structure": {"cell": {"a": 6.131, "b": 26.41, "c": 5.792, "beta": 111.07}, "sites": [["H", "2a", 0, 0, 0], ["H", "2a", 0.2346, 0, 0.7309], ["H", "4b", 0.032, 0.0963, 0.2644], ["H", "4b", 0.0008, 0.2319, 0.2449], ["H", "4b", 0.0258, 0.2028, 0.5261], ["H", "4b", 0.0732, 0.4226, 0.5827], ["H", "4b", 0.0732, 0.3951, 0.828], ["H", "4b", 0.0985, 0.0335, 0.4751], ["H", "4b", 0.2372, 0.1955, 0.4134], ["H", "4b", 0.2473, 0.4672, 0.8918], ["H", "4b", 0.2273, 0.3277, 0.5771], ["H", "4b", 0.3201, 0.4194, 0.3418], ["H", "4b", 0.3557, 0.0299, 0.1041], ["H", "4b", 0.3677, 0.2745, 0.8913], ["H", "4b", 0.4208, 0.2186, -0.008], ["H", "4b", 0.4622, 0.347, 0.7852], ["S", "4b", 0.393, 0.1287, 0.1653], ["O", "2a", 0.1923, 0, 0.5461], ["O", "2a", 0.2664, 0, 0.0165], ["O", "2a", 0.8309, 0, -0.0154], ["O", "4b", -0.0155, 0.3483, -0.0134], ["O", "4b", -0.0088, 0.0818, 0.4002], ["O", "4b", 0.0147, 0.4207, 0.2552], ["O", "4b", 0.141, 0.4228, 0.7629], ["O", "4b", 0.1161, 0.2193, 0.4292], ["O", "4b", 0.1397, 0.1191, 0.0512], ["O", "4b", 0.3599, 0.2512, 0.022], ["O", "4b", 0.3869, 0.3178, 0.6826], ["O", "4b", 0.4416, 0.1623, 0.3843]], "relaxed_in": "r²SCAN+rVV10", "starting_structure": "a measured one from the Crystallography Open Database"}, "ground_state": {"method": "r²SCAN+rVV10", "program": "dft", "energy_above_hull_meV_per_atom": 0, "band_gap_eV": 5.91, "magnetic_order": "none"}, "notes_on_the_results": {"notes": ["The valence bands are as high at the zone-boundary point k = (0, 1, 0), to within 0.01 eV.", "Spin–orbit coupling doesn't change the gap in r²SCAN on this structure, and so is taken not to change HSE06's.", "The remaining notes are on the crystal's structure and ground state.", "Its volume ends 6% smaller than in the measured structure from which it began. The calculation leaves out thermal and zero-point expansion.", "Learned potentials relaxed some other structures of this formula and put them higher, and DFT didn't calculate them, so one may still be lower."]}, "run_times": {"this_property": ["HSE06 single point with band energies (53 atoms, 12 k-points, bands at 4 k-points): 35 s on 16 vCPUs (Intel Xeon).", "r²SCAN single point, 2 runs (53 atoms): 11 s (32 k-points) and 16 s (96 k-points) on 16 vCPUs.", "r²SCAN single point with band energies, 2 runs (53 atoms, 32 k-points): 12 s (bands at 10 k-points) and 42 s (bands at 48 k-points) on 16 vCPUs (Intel Xeon).", "r²SCAN+SOC single point with band energies (53 atoms, 32 k-points, with a search for the band edges over many further k-points): 1.9 min on 16 vCPUs (Intel Xeon).", "Together these used 61 vCPU-minutes.", "Of these, the runs added for a study of the band edges with spin–orbit coupling (methods run: r²SCAN, r²SCAN+SOC) used 51 vCPU-minutes.", "A calculation may also rest on runs that weren't added for it."]}}